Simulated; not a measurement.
{"formula": "Sb2S3", "space_group": "Pnma", "property": "the elastic constants, and the bulk, shear and Young's moduli", "method": {"name": "small strains, starting from the crystal as relaxed in revPBE", "program": "our DFT code", "run_in": "revPBE", "as_run": ["Our DFT code strained the relaxed crystal, in revPBE."], "by_quantity": ["elastic constant C₁₁, elastic constant C₁₂, elastic constant C₁₃, elastic constant C₃₃, elastic constant C₄₄, elastic constant C₆₆: revPBE; from a calculation that gave no moduli"], "in_general": "The cell is strained slightly along each independent direction, its atoms are relaxed, and the elastic constants are read from the stresses, in the ground state's own method and magnetic order. The moduli are Hill's means for a dense polycrystal at 0 K. They say how a perfect crystal gives at first, and nothing of when it yields or breaks. Our DFT code, VASP or ABINIT gives the forces and stresses, and our own scripts fit the constants to them. Outside our DFT code they also relax the atoms, and they correct VASP's stress for its cutoff."}, "notes": ["Our DFT code strained the relaxed crystal, in revPBE."], "caution": "Some of these results are doubtful; see the notes after them.", "values": {"bulk_modulus_in_GPa": null, "shear_modulus_in_GPa": null, "Young's_modulus_in_GPa": null}, "structure": {"cell": {"a": 15.58, "b": 3.888, "c": 11.357}, "sites": [["Sb", "4c", 0.035, 0.25, 0.164], ["Sb", "4c", 0.392, 0.25, 0.9621], ["S", "4c", 0.036, 0.25, 0.6252], ["S", "4c", 0.1591, 0.25, 0.3129], ["S", "4c", 0.3963, 0.25, 0.5517]], "relaxed_in": "revPBE", "starting_structure": "a measured one from the Crystallography Open Database"}, "notes_on_the_results": {"notes": ["Elastic constants in GPa (atoms relaxed under strains of about 1%, x along a and y in the plane of a and b): C₁₁ = 1.1, C₁₂ = 1.0, C₁₃ = 1.2, C₂₂ = 55.9, C₂₃ = 8.1, C₃₃ = 13.1, C₄₄ = 15.8, C₅₅ = 1.0, C₆₆ = −0.3.", "No moduli are given, since the strain ε₆ costs too little to tell whether the crystal is mechanically stable."], "on_the_method": {"caveats": ["Its layers, chains or molecules are all but unbound in this functional, so its volume probably depends on where the relaxation stopped."]}}, "run_times": {"this_calculation": ["Our DFT code, revPBE relaxation in a fixed cell for the elastic constants, 7 runs (20 atoms, 36 k-points): from 14 s (3 steps) to 2.5 min (7 steps) on 16 vCPUs (Intel Xeon), summing to 8.0 min."]}}